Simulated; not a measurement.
{"formula": "Na2BeGeO4", "space_group": "P2_1/c", "property": "elastic stiffness", "method": {"name": "r²SCAN, from the stresses under strains of about 1% with the atoms relaxed, at 0 K", "program": "dft", "known_error": "In our tests of r²SCAN on semiconductors and insulators without moments, the bulk modulus was typically 6% from the measured one (167 crystals), and the shear modulus 4%, mostly too high (57)."}, "notes": ["The constants are the independent ones, in Voigt's notation, with x along a and y in the plane of a and b.", "The first three moduli are a polycrystal's, as Hill's means of Reuss's and Voigt's bounds, and they give the sound speeds and the Debye temperature. The hydrostatic bulk modulus is a single crystal's, in the limit of zero pressure. The minimum conductivity is Cahill's estimate of what vibrations alone would carry in the same solid fully disordered, at high temperature, and isn't the crystal's.", "An elastically stable crystal can still have unstable vibrations.", "The remaining notes are on the crystal's structure and ground state.", "The gap in r²SCAN is typically 20 to 30% too narrow, by our tests."], "values": {"bulk_modulus_GPa": 84.3, "shear_modulus_GPa": 48.2, "young_modulus_GPa": 121, "poisson_ratio": 0.26, "elastically_stable": true, "elastic_constants_GPa": {"C11": 183, "C12": 64.5, "C13": 69.2, "C22": 122, "C23": 40.9, "C33": 130, "C44": 46.9, "C55": 55.7, "C66": 57.1, "C15": 3.5, "C25": -5.0, "C35": 8.0, "C46": -8.3}, "density_g_per_cm3": 3.5, "hydrostatic_bulk_modulus_GPa": 81.3, "bulk_modulus_bounds_GPa": [81.3, 87.2], "shear_modulus_bounds_GPa": [47.1, 49.3], "universal_anisotropy_index": 0.31, "bulk_over_shear_modulus": 1.75, "young_moduli_along_x_y_z_GPa": [129, 95.8, 100], "linear_compressibilities_along_x_y_z_per_TPa": [1.56, 5.65, 5.09], "longitudinal_sound_speed_km_per_s": 6.52, "transverse_sound_speed_km_per_s": 3.71, "mean_sound_speed_km_per_s": 4.13, "debye_temperature_K": 546, "minimum_lattice_thermal_conductivity_W_per_m_K": 1.5}, "structure": {"cell": {"a": 7.221, "b": 4.996, "c": 10.088, "beta": 90.29}, "sites": [["Na", "4e", 0.0009, 0.2096, 0.3906], ["Na", "4e", 0.2606, 0.6844, 0.3627], ["Be", "4e", 0.4995, 0.6566, 0.0871], ["Ge", "4e", 0.279, 0.1557, 0.1601], ["O", "4e", 0.0517, 0.2379, 0.1222], ["O", "4e", 0.3123, 0.6882, 0.6269], ["O", "4e", 0.3142, 0.218, 0.3306], ["O", "4e", 0.4545, 0.171, 0.5747]], "relaxed_in": "r²SCAN", "starting_structure": "a calculated one from the Materials Project"}, "ground_state": {"method": "r²SCAN", "program": "dft", "energy_above_hull_meV_per_atom": 0, "magnetic_order": "none"}, "run_times": {"this_property": ["r²SCAN relaxation in a fixed cell for the elastic constants, 9 runs (32 atoms, 48 k-points): from 7 s (1 step) to 51 s (5 steps) on 16 vCPUs, summing to 4.5 min."]}}